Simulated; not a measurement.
{"formula": "CoRhPd", "space_group": "I4mm", "property": "relaxed structure and formation energy", "method": {"name": "r²SCAN", "program": "dft", "known_error": "On magnetic metals in our tests, it missed measured formation enthalpies by 0.08 eV per atom and volumes by 2% on average. Its competing phases and elements may have used any of our builds. Put on one zero, their energies agreed within 0.13 meV per atom in nine of ten, but about one magnetic run in fifty ended in another state."}, "notes": ["A learned potential took the relaxation's first steps, and DFT finished it. No distortion of lower symmetry was looked for, except any that an order of spins or orbitals brings, so the crystal may be unstable against one.", "The hull is built from a list of measured and predicted phases of these elements, in the same method. Most of those were relaxed by a learned potential and then loosely by DFT, which in a few left the potential's cell as it was.", "In our tests the cohesive energies of 22 transition metals missed by 0.4 eV per atom on average, and a compound carries its elements' errors in proportion.", "The states at the Fermi level are averaged over about 0.1 eV.", "Our list of phases has no other structure of this formula, so none was compared.", "r²SCAN puts the magnetic metals Cr, Fe and Co too low in energy beside many of their compounds, so one that has been made can seem unstable, most of all where that element is among its competing phases. In our tests, the formation energies of CoSb, Co₂P, Zr₂Co, HfCo₂, FeGe, FeSi and Cr₃Si lay about 0.1 to 0.2 eV per atom above measured ones, but those of Pt's alloys with Cr or Fe (CrPt₃, FePt, FePt₃ and Fe₃Pt) lay about as far below.", "The calculation leaves out spin–orbit coupling, which is strong on Rh, and can change or remove the moments, and with them the order and any gap.", "r²SCAN can give a metal moments that are too large, or that the real one lacks, and can choose the wrong order."], "values": {"formation_energy_eV_per_atom": 0.013, "energy_above_hull_meV_per_atom": 37, "cohesive_energy_eV_per_atom": 4.74, "band_gap_eV": 0.0, "states_at_fermi_level_per_eV_per_atom": 0.63, "unenhanced_sommerfeld_coefficient_mJ_per_K2_per_mol_of_atoms": 1.48, "density_g_per_cm3": 11.03, "volume_Å3_per_atom": 13.46, "magnetic_order": "ferromagnetic", "kind_of_order_is_decided_in_this_method": true, "net_moment_μB_per_formula_unit": 3.46, "dimensions_of_bonding": 3, "is_polar": true, "nearest_neighbours_Å": {"Co–Rh": 2.54, "Co–Pd": 2.64}, "neighbours": {"Co": "4 Rh at 2.54 Å, 4 Pd at 2.64 Å and 4 Co at 2.70 Å [cuboctahedron]", "Rh": "4 Co at 2.54 Å, 4 Rh at 2.70 Å and 4 Pd at 2.80 Å [cuboctahedron]", "Pd": "4 Co at 2.64 Å, 4 Pd at 2.70 Å and 4 Rh at 2.80 Å [cuboctahedron]"}, "lowest_mixture_of_other_formulas": [{"formula": "Co7Rh6", "space_group": "R-3m", "share_of_atoms": 0.542, "formation_energy_eV_per_atom": -0.029, "structure_is_from": "our own calculations"}, {"formula": "CoPd8", "space_group": "I4/mmm", "share_of_atoms": 0.375, "formation_energy_eV_per_atom": -0.021, "structure_is_from": "OQMD"}, {"formula": "Rh", "share_of_atoms": 0.083}], "energy_above_that_mixture_meV_per_atom": 37}, "structure": {"cell": {"a": 2.701, "c": 11.066}, "sites": [["Co", "2a", 0, 0, 0], ["Rh", "2a", 0, 0, 0.3494], ["Pd", "2a", 0, 0, 0.6643]], "relaxed_in": "r²SCAN", "before_relaxation": {"source": "a calculated one from the Alexandria database", "space_group": "I4mm", "cell": {"a": 2.727, "c": 11.094}, "sites": [["Co", "2a", 0, 0, 0], ["Rh", "2a", 0, 0, 0.3497], ["Pd", "2a", 0, 0, 0.6642]]}}, "notes_on_the_results": {"notes": ["The formation energy is relative to ferromagnetic fcc Co (lower in r²SCAN than its usual form), fcc Rh and fcc Pd (ferromagnetic in r²SCAN, unlike the real metal; the moments lower that metal by about 10 meV per Pd atom)."]}, "run_times": {"relaxation_and_ground_state": ["The learned potential PET-OMat, first guess at the structure, which DFT may not use (3 atoms): 7 s on 4 vCPUs (Intel Xeon).", "r²SCAN single point, 15 runs: from 11 s (3 atoms, 1,125 k-points, light settings) to 94 s (6 atoms, 576 k-points, spin-polarised, light settings) on 4 vCPUs (Intel Xeon), summing to 10 min.", "r²SCAN single point, 3 runs (spin-polarised): from 25 s (6 atoms, 1,200 k-points) to 33 s (12 atoms, 288 k-points, light settings) on 16 vCPUs (Intel Xeon), summing to 84 s.", "r²SCAN relaxation (3 atoms, 1,125 k-points, spin-polarised, 6 steps): 44 s on 4 vCPUs (Intel Xeon).", "r²SCAN relaxation, 3 runs (spin-polarised): from 26 s (6 atoms, 1,014 k-points, 5 steps) to 61 s (3 atoms, 5,400 k-points, 6 steps) on 16 vCPUs (Intel Xeon), summing to 2.1 min.", "r²SCAN single point with band energies (3 atoms, 5,400 k-points, bands at 460 k-points, spin-polarised): 43 s on 16 vCPUs (Intel Xeon).", "Together these used 1.9 vCPU-hours."]}}